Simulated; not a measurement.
{"formula": "Cs3BiPu2Te6", "space_group": "C2/m", "property": "magnetic ordering temperature, exchange couplings and magnons", "method": {"name": "r²SCAN+rVV10 fit to collinear orders' energies, with a classical Monte Carlo", "program": "The DFT code and UppASD 6.0.2", "known_error": "Our tests had too few crystals with such spins to give its error."}, "notes": ["These values belong to the calculated collinear order, which may well not be the real one, and another order would have others.", "The couplings are from the energies of collinear orders, with the relaxed crystal held. 16 runs were made, in cells of up to 24 atoms. The k-meshes have 24 to 45 points. The order's distortion, which is averaged out of the structure, is left out of these runs too. It lowers the calculated order, so the model can understate that order's stability and its ordering temperature.", "The Curie–Weiss temperature is much rougher than an ordering temperature, and can have the wrong sign where couplings compete.", "With the same couplings, quantum spins S would have mean-field and Curie–Weiss temperatures (S + 1)/S times as large as these classical ones.", "The remaining notes are on the crystal's structure and ground state.", "A partly filled 5f shell has several states in r²SCAN, and a calculation can end in one that is up to 0.1 eV per atom above the lowest, with another gap and another ranking of the magnetic orders.", "With moments on an open 5f shell, the gap in r²SCAN+rVV10 was typically one to two thirds of HSE06's in our tests, both without spin–orbit coupling, which may narrow them.", "With spin–orbit coupling a gap in r²SCAN+rVV10 is usually too narrow, so it needn't be nearer the real one than the gap without.", "r²SCAN+rVV10 can choose the wrong magnetic order, or give one to a crystal that really has none."], "caution": "Some of these results are doubtful; see the notes after them.", "structure": {"cell": {"a": 8.052, "b": 13.821, "c": 9.199, "beta": 106.87}, "sites": [["Cs", "2a", 0, 0, 0], ["Cs", "4g", 0, 0.3338, 0], ["Bi", "2d", 0, 0.5, 0.5], ["Pu", "4h", 0, 0.1669, 0.5], ["Te", "4i", 0.2319, 0, 0.6926], ["Te", "8j", 0.2308, 0.333, 0.6937]], "relaxed_in": "r²SCAN+rVV10", "starting_structure": "a calculated one from the Alexandria database"}, "values": {"neel_temperature_K": null}, "ground_state": {"method": "r²SCAN+rVV10", "program": "dft", "energy_above_hull_meV_per_atom": 4, "magnetic_order": "antiferromagnetic"}, "notes_on_the_results": {"notes": ["The fit is too poor for any of the figures below to be given as a value. Such a misfit comes from couplings of more than two spins, from orbitals that are filled differently in different orders, or from longer couplings than could be fitted.", "They are fitted to E = −Σ J e·e over pairs of unit vectors, so a positive J favours parallel spins. There are 7 couplings, out to 9.2 Å, which take in those of longer bonds. Of the couplings, 4 are too small to tell from none, and taken as none. The fit misses the energies by 6.3 meV per spin, where those energies span 36 meV per spin. The spins are Pu 5.0 μB, by the orders' net moments. Spin–orbit coupling is left out, and the functional describes the f moments of Pu badly, so what follows may be far from the truth.", "The chief couplings in meV, each with the first atom's number of such neighbours and how their spins lie: Pu–Pu +10.8 (2 at 4.64 Å, half opposed), −7.6 (2 at 8.05 Å, opposed), +4.4 (2 at 9.20 Å, half opposed).", "All of one atom's couplings add up to: Pu +15.2 meV. In such a sum each counts as positive where it favours this order. In the model, parallel spins lie 0.08 meV per spin below this order, with the structure held.", "Cooled in UppASD, the model ends in a spiral or canted state, 6.3 meV per spin below this order. That gain is 45.5% of the cooled state's energy. In that state the Pu–Pu pairs at 4.64 Å that are opposed in this order have a mean cosine of +0.38, and the Pu–Pu pairs at 9.20 Å that are opposed in this order have a mean cosine of +1.00. The gain is under twice what the fit misses its own energies by, so it doesn't show which state is really lower.", "In a classical Monte Carlo (UppASD) the cooled state orders at 41 K, against 107 K in mean field. That state isn't the collinear order that was calculated. In one direction its order has next to no stiffness, since its layers or chains are hardly coupled or since couplings cancel, and a lone layer or chain of such spins never quite orders. So the Monte Carlo's figure is only an estimate: the temperature at which the order spreads across the finite sample that was simulated, or across one of its layers. Whether and where the real crystal orders would depend on its anisotropy and on quantum fluctuations, which are left out. The Curie–Weiss temperature is +59 K for these classical spins.", "The remaining notes are on the crystal's structure and ground state.", "The ground state's moments on plutonium are the spins alone, without the orbital moments that spin–orbit coupling brings. The real moments on plutonium, and their order, may be quite different, or they may vanish.", "In its magnetic order, a distortion strains the crystal by up to 0.3%, which is averaged out in the structure that is given.", "The ground state's band edges weren't searched for again with spin–orbit coupling, so its gap with that may be too wide."]}, "run_times": {"this_property": ["r²SCAN+rVV10 single point, with its SCF unconverged (24 atoms, 24 k-points, spin-polarised): 9.8 min on 16 vCPUs (Intel Xeon).", "r²SCAN+rVV10 single point, 16 runs (spin-polarised): from 98 s to 35 min (both of those: 24 atoms, 24 k-points) on 16 vCPUs, summing to 3.4 h.", "UppASD, classical Heisenberg Monte Carlo temperature scan with the model's ground state (4 spins and 12 couplings per cell, supercells of some thousands of spins): 27 s on 16 vCPUs (Intel Xeon).", "Together these used 57 vCPU-hours."]}}